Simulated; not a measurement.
{"formula": "RbCu2ICl2", "space_group": "P2_1/m", "property": "spin–orbit splittings at the band edges", "method": {"name": "r²SCAN with spin–orbit coupling", "program": "dft", "known_error": "In our tests on 11 semiconductors with no atom heavier than tellurium, r²SCAN's split-off energies were typically 5% under the measured ones (in Carrier and Wei, arXiv:cond-mat/0403409), while its gaps are usually too narrow, and its spin splittings have had only one test against measurement (Sakano et al., arXiv:1205.3005)."}, "notes": ["The bands, and so the gap, were made self-consistent with spin–orbit coupling, with no atom moved.", "The crystal has an inversion, which with time reversal keeps every level twofold, so no band's spins are split.", "The remaining notes are on the crystal's structure and ground state.", "r²SCAN+rVV10 puts Cu's and Ag's filled d levels too high, so such a compound's gap is typically 1 to 2 eV too narrow, and can close."], "structure": {"cell": {"a": 7.373, "b": 5.271, "c": 8.494, "beta": 110.8}, "sites": [["Rb", "2e", 0.1718, 0.25, 0.3654], ["Cu", "4f", 0.3897, 0.5015, 0.8473], ["I", "2e", 0.721, 0.25, 0.9269], ["Cl", "2e", 0.1103, 0.25, 0.7241], ["Cl", "2e", 0.6213, 0.25, 0.3865]], "relaxed_in": "r²SCAN+rVV10", "starting_structure": "a calculated one, made by putting other elements into a structure from the Materials Project or the Crystallography Open Database and relaxing it with the learned potential PET-OMat"}, "values": {"r²SCAN_gap_without_the_coupling_eV": 2.5, "r²SCAN_gap_with_the_coupling_eV": 2.45, "valence_top_at": "Γ", "conduction_bottom_at": "Γ", "valence_spin_splitting_meV": 0, "valence_spin_splitting_coefficient_α_eV_Å": 0, "conduction_spin_splitting_meV": 0, "conduction_spin_splitting_coefficient_α_eV_Å": 0}, "ground_state": {"method": "r²SCAN+rVV10", "program": "dft", "energy_above_hull_meV_per_atom": 0, "magnetic_order": "none"}, "notes_on_the_results": {"notes": ["Without the coupling, neither edge is a threefold level that lies clear of the other bands, so no split-off energy is given."]}, "run_times": {"this_property": ["r²SCAN single point, 2 runs (12 atoms): 9 s (36 k-points) and 19 s (120 k-points) on 4 vCPUs (Intel Xeon).", "r²SCAN single point with band energies (12 atoms, 36 k-points, bands at 92 k-points): 14 s on 16 vCPUs (Intel Xeon).", "r²SCAN single point with band energies (12 atoms, 36 k-points, bands at 11 k-points): 13 s on 4 vCPUs (Intel Xeon).", "r²SCAN+SOC single point with band energies (12 atoms, 36 k-points, with a search for the band edges over many further k-points): 9 s on 16 vCPUs (AMD EPYC).", "Together these used 8.9 vCPU-minutes."]}}